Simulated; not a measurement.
{"title": "Ni dissolved in Ta", "series": ["Guests in Ta, between the sites", "Guests in Ta, on the host's site", "Ni in elemental metals, between the sites", "Ni in elemental metals, on the host's site"], "method": "Plane-wave PAW DFT in our DFT code, in a neutral periodic cell of the ideal crystal, of fixed size, at 0 K, with no zero-point energy or spin–orbit coupling. The learned potential PET-OMat-S 1.0 proposed starting structures, and gives none of the values. r²SCAN relaxed them with quicker settings: a 2×2×2 k-mesh, a smearing of 0.2 eV, coarser grids, larger cores for a host's late metals, and plane waves that fade out around 390 eV. r²SCAN's energies are single points at those structures, on a 5×5×5 mesh (interpolated from a coarser one) with that cutoff at 510 eV and a search for lower electronic and magnetic states, and are extrapolated from a smearing of 0.1 eV to none. PBEsol, RPBE and optB86b-vdW gave single points on the coarse mesh, with spin only where r²SCAN has moments and with those structures stretched to each one's own lattice, and take r²SCAN's correction for the mesh. Tantalum has 13 valence electrons.", "definitions": "A solution energy is that of putting one guest atom in the crystal, and is positive where that costs energy. The guest comes from face-centred cubic Ni, whose atoms' moments, in μB, are 0.7 in r²SCAN, 0.6 in PBEsol, 0.7 in RPBE and 0.6 in optB86b-vdW. A removed host atom joins the host. A relaxation volume is by how much the defect would swell a free crystal, from the cell's pressure. The strain energy is roughly what that swelling would take off the solution energy, and hasn't been taken off. A route's highest saddle includes the making of any vacancy, and so is its activation energy in equilibrium, along its easiest direction. Routes and sites that aren't listed aren't compared, and may be lower.", "known_errors": "These solution energies haven't been checked against measurements. Fast diffusers' activation energies in Ti and Zr were on average 24% off the measured ones. That misses our mark for the values. In metals, solutes' activation energies by vacancies were on average 6% off the measured ones, and their differences 74%. That misses our mark for the differences. In tests, a final mesh 1.6 times as dense moved 9 solution energies by 0.03 eV on average (0.9% of their size, and 0.06 eV at most). Cells of twice the size moved 15 solution energies by 0.05 eV on average (1.4% of their size, and 0.19 eV at most). VASP in our DFT code's place moved 9 solution energies by 0.01 eV on average (0.3% of their size, and 0.03 eV at most).", "host": {"name": "Ta", "structure": "body-centred cubic", "space_group": "Im-3m (229)", "r²SCAN lattice constants, Å": [3.305, 3.305, 3.305], "r²SCAN bulk modulus, GPa": 201, "supercell": "108 sites, at least 14.02 Å from their images"}, "sites": {"on the Ta site": {"solution energy, eV": {"r²SCAN": 0.09, "PBEsol": 0.08, "RPBE": -0.01, "optB86b-vdW": 0.06}, "agreement": "r²SCAN, PBEsol, RPBE and optB86b-vdW put it from -0.01 to 0.09 eV, a spread of 111% of r²SCAN's value, and differ on its sign.", "in r²SCAN": {"guest's nearest atoms' distances, Å": {"Ta": [2.82, 2.82, 2.82, 2.82, 2.82, 2.82, 2.82, 2.82, 3.32, 3.32, 3.32, 3.32, 3.32, 3.32]}, "guest's Bader charge, e": -0.93, "guest's Bader volume, Å³": 16.5, "guest's moment, μB": 0.0, "relaxation volume, Å³": -7.4, "those distances in the perfect crystal, Å": {"Ta": [2.86, 2.86, 2.86, 2.86, 2.86, 2.86, 2.86, 2.86, 3.31, 3.31, 3.31, 3.31, 3.31, 3.31]}, "guest's distance from the site, Å": 0.0, "largest move of a host atom, Å": 0.04, "strain energy of the fixed cell, eV": 0.02, "atoms around the guest (x y z from it, Å)": "Ta 1.63 1.63 -1.63; Ta -1.63 1.63 -1.63; Ta 1.63 1.63 1.63; Ta 1.63 -1.63 -1.63; Ta -1.63 1.63 1.63; Ta -1.63 -1.63 -1.63; Ta 1.63 -1.63 1.63; Ta -1.63 -1.63 1.63; Ta 0.00 3.32 0.00; Ta 0.00 0.00 3.32; Ta 3.32 0.00 0.00; Ta 0.00 0.00 -3.32; Ta 0.00 -3.32 0.00; Ta -3.32 0.00 0.00"}}, "added, as an interstitial": {"solution energy, eV": {"r²SCAN": 2.4, "PBEsol": 2.69, "RPBE": 2.42, "optB86b-vdW": 2.6}, "agreement": "r²SCAN, PBEsol, RPBE and optB86b-vdW put it from 2.40 to 2.69 eV, a spread of 12% of r²SCAN's value.", "in r²SCAN": {"form": "The guest lies off the sites, 1.38 Å from the nearest. Empty or shared site: Ta (1.4 Å from the guest). An atom of Ta lies off the sites, 2.2 Å from the guest.", "guest's nearest atoms' distances, Å": {"Ta": [2.2, 2.32, 2.33, 2.59, 2.6]}, "guest's Bader charge, e": -1.28, "guest's Bader volume, Å³": 15.0, "guest's moment, μB": 0.0, "relaxation volume, Å³": 17.1, "atoms around the guest (x y z from it, Å)": "Ta 1.54 0.03 -1.57; Ta -0.86 -1.98 0.85; Ta -0.85 2.00 0.84; Ta 0.93 0.01 2.42; Ta -2.42 0.01 -0.95; Ta 2.58 -1.61 0.65; Ta 2.58 1.64 0.65; Ta -0.66 -1.61 -2.61; Ta -0.66 1.64 -2.61; Ta -2.34 0.01 2.32", "strain energy of the fixed cell, eV": 0.09}}}, "compared": {"lowest of these sites": {"r²SCAN": "Ta site", "PBEsol": "Ta site", "RPBE": "Ta site", "optB86b-vdW": "Ta site"}, "each route's highest saddle over the guest on its lowest site, eV": {"as an interstitial": {"r²SCAN": 2.38, "PBEsol": 2.68, "RPBE": 2.5, "optB86b-vdW": 2.61}, "by vacancies": {"r²SCAN": 4.21, "PBEsol": 4.26, "RPBE": 3.85, "optB86b-vdW": 4.12}}, "lowest of these routes": {"r²SCAN": "as an interstitial", "PBEsol": "as an interstitial", "RPBE": "as an interstitial", "optB86b-vdW": "as an interstitial"}}, "run_times": ["r²SCAN relaxation of the perfect supercell, in our DFT code (108 atoms): 93 s on 16 vCPUs (AMD EPYC).", "r²SCAN single points at the full cutoff, on the fine mesh with a search for lower electronic states, and on the coarse mesh, in our DFT code, 4 runs (108 to 109 atoms): 830 to 1,751 s each on 16 vCPUs (AMD EPYC).", "single points in PBEsol, RPBE, optB86b-vdW, in our DFT code, 3 runs (108 to 109 atoms): 248 to 510 s each on 8 vCPUs (AMD EPYC, Intel Xeon).", "relaxations of a reference crystal or molecule in each functional, in our DFT code, 4 runs (1 atoms): 5 to 18 s each on 8 vCPUs (AMD EPYC).", "a search for single sites' forms with the learned potential PET-OMat-S 1.0, which only proposes structures (108 atoms): 47 s on 4 vCPUs (Intel Xeon).", "r²SCAN relaxations of one site, in our DFT code (108 atoms): 524 s on 8 vCPUs (AMD EPYC).", "a search for forms and paths with the learned potential PET-OMat-S 1.0, which only proposes structures (109 atoms): 900 s on 8 vCPUs (AMD EPYC).", "a stretch of the search for the lowest path, which is many r²SCAN relaxations and elastic bands, in our DFT code (109 atoms): 2,121 s on 16 vCPUs (Intel Xeon)."]}